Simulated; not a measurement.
{"formula": "Ba2UAs3", "space_group": "C2/m", "property": "refractive index and optical absorption", "method": {"name": "r²SCAN+rVV10 by independent particles, moved to HSE06's gap, without excitons, local fields, phonons or spin–orbit coupling", "program": "dft", "known_error": "We have no test on magnets, and in our tests on 54 other crystals with direct gaps over 1.2 eV, it missed the refractive index measured below the gap by 3% on average."}, "notes": ["In a magnet one shift for all transitions is crude, and those within an ion's own shell, which colour many such crystals, are missing. With uranium, spin–orbit coupling could lower the edge by anything from almost nothing to about 1.2 eV, and no value from this spectrum is corrected for that. If p, d or f levels of uranium form a band edge, spin–orbit coupling mixes them, which can brighten a weak or forbidden transition, though not one that parity forbids. r²SCAN+rVV10 misplaces the f levels of uranium, so the transitions from or to them are unreliable.", "Spin–orbit coupling, which is left out, splits a partly filled f shell, and may change the gap and this spectrum markedly.", "The onsets share the error of HSE06's gap. We have no test on such magnets, and in our tests on four magnetic dioxides of actinides HSE06 missed the measured gap by 0.3 eV on average.", "The remaining notes are on the crystal's structure and ground state.", "A partly filled 5f shell has several states in r²SCAN, and a calculation can end in one that is up to 0.1 eV per atom above the lowest, with another gap and another ranking of the magnetic orders.", "The ground state's moments on uranium are the spins alone, without the orbital moments that spin–orbit coupling brings. The real moments on uranium, and their order, may be quite different, or they may vanish.", "r²SCAN+rVV10 can choose the wrong magnetic order, or give one to a crystal that really has none."], "caution": "The crystal's structure or ground state is in some doubt; see the notes after the results.", "values": {"refractive_index_at_long_wavelengths": 3.5, "electronic_permittivity": 12.2, "refractive_index_at_589_nm": 3.25, "refractive_index_at_589_nm_by_polarisation": {"nearly perpendicular to the bc plane": 3.31, "along b": 3.27, "at 3° from c": 3.18}, "birefringence_at_long_wavelengths": 0.228, "birefringence_at_589_nm": 0.138, "abbe_number": null, "onset_of_direct_absorption_at_1_per_μm_eV": 1.07, "onset_above_band_gap_eV": 0.13, "onset_of_direct_absorption_at_10_per_μm_eV": 1.28, "direct_absorption_at_589_nm_per_μm": 34, "efficiency_of_an_ideal_solar_cell_0.5_μm_thick_by_direct_absorption_percent": 26.8}, "structure": {"cell": {"a": 7.684, "b": 13.292, "c": 7.867, "beta": 109.12}, "sites": [["Ba", "2a", 0, 0, 0], ["Ba", "2d", 0, 0.5, 0.5], ["Ba", "4g", 0, 0.3409, 0], ["U", "4h", 0, 0.1677, 0.5], ["As", "4i", 0.1991, 0, 0.7055], ["As", "8j", 0.2441, 0.185, 0.2905]], "relaxed_in": "r²SCAN+rVV10", "starting_structure": "a calculated one from the Alexandria database"}, "ground_state": {"method": "r²SCAN+rVV10", "program": "dft", "energy_above_hull_meV_per_atom": 11, "magnetic_order": "antiferromagnetic"}, "notes_on_the_results": {"notes": ["Every transition is moved up by 0.27 eV, which makes the least direct gap 1.05 eV, as in HSE06. The band gap in HSE06 is 0.94 eV, and without phonons nothing is absorbed between the two.", "The transition across r²SCAN+rVV10's least direct gap is forbidden or nearly so: its Kane energy 2|p|²/m is under 0.01 eV. The first transition at that point whose mean Kane energy is 1 eV or more lies 2.03 eV higher.", "The polarisations' onsets lie close together: their spread, from where one reaches 1 per μm to where all do, is 0.08 eV.", "Up to 8 eV, the mean ε₂, smoothed by 0.1 eV, has peaks of 12 at 1.7 eV, 9.3 at 2.8 eV and 7.8 at 6.6 eV.", "Light of 589 nm lies above the direct gap, so the index there is the real part of a complex one, which we haven't tested and which can change fast with the wavelength. The mean index doesn't rise from 656 nm to 486, where it is 3.37 and 2.96, so it has no Abbe number.", "Sunlight (AM1.5G) offers 51.5 mA/cm² above the band gap of 0.94 eV, of which a film 500 nm thick on a mirror, with no reflection at its front, absorbs 44.9 by direct transitions. With only the radiative loss of a perfect absorber with that gap, a film's efficiency would be 26.8%.", "The remaining notes are on the crystal's structure and ground state.", "At its size, the gap in r²SCAN+rVV10 is typically 20 to 40% too narrow, by our tests, and can be under half the real one."]}, "run_times": {"this_property": ["HSE06 single point with band energies, 2 runs (24 atoms, 12 k-points, bands at 7 k-points, spin-polarised): 22 to 24 min each on 32 vCPUs (Intel Xeon).", "PBEsol+U single point, with its SCF unconverged (24 atoms, 4 k-points, spin-polarised): 2.2 min on 4 vCPUs (Intel Xeon).", "PBEsol+U single point, 2 runs (24 atoms, 4 k-points, spin-polarised): 67 s to 5.9 min each on 4 vCPUs (Intel Xeon).", "PBEsol+U search for the lowest filling of the orbitals (24 atoms, 4 k-points, spin-polarised, light settings): 2.9 min on 4 vCPUs (Intel Xeon).", "r²SCAN+rVV10 single point with independent-particle optics, 2 runs (24 atoms, 54 k-points, spin-polarised): 4.4 min (1 k-point for the optics, 127 empty bands) and 55 min (220 empty bands, k·p interpolation between the k-points) on 16 vCPUs.", "Together these used 41 vCPU-hours."]}}